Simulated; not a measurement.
{"formula": "BaPd2F8", "space_group": "C2/m", "property": "band gap", "method": {"name": "HSE06, without phonons or spin–orbit coupling", "program": "dft", "known_error": "In our one test on a magnet of a 4d or 5d metal HSE06's gap was about 2 eV wider than the measured one, and in 44 magnetic insulators of 3d metals it missed by 0.7 eV on average."}, "notes": ["Whether the gap is direct is judged in the zone of the magnetic cell, which is twice as large as the crystal's primitive cell and folds its bands.", "Excitations within a partly filled d shell can absorb light far below this gap.", "The remaining notes are on the crystal's structure and ground state.", "r²SCAN can choose the wrong magnetic order, or give one to a crystal that really has none."], "structure": {"cell": {"a": 9.693, "b": 8.212, "c": 4.459, "beta": 102.21}, "sites": [["Ba", "2a", 0, 0, 0], ["Pd", "4i", 0.381, 0, 0.7084], ["F", "4i", 0.1762, 0, 0.6324], ["F", "4i", 0.4045, 0, 0.2179], ["F", "8j", 0.1159, 0.2664, 0.2796]], "relaxed_in": "r²SCAN", "starting_structure": "a calculated one from the Alexandria database"}, "values": {"band_gap_eV": 3.22, "gap_type": "indirect, but nearly direct", "least_direct_gap_eV": 3.23, "sizes_of_the_largest_moments_within_atomic_spheres_μB": {"Pd": 0.61}}, "ground_state": {"method": "r²SCAN", "program": "dft", "energy_above_hull_meV_per_atom": 106, "band_gap_eV": 1.36, "magnetic_order": "antiferromagnetic"}, "run_times": {"this_property": ["HSE06 single point with band energies (22 atoms, 24 k-points, bands at 8 k-points, spin-polarised): 66 s on 16 vCPUs (AMD EPYC)."]}}